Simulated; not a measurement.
{"formula": "Rb3Ac3NpSe8", "space_group": "R-3m", "property": "orbital make-up of the electronic states", "method": {"name": "r²SCAN+rVV10, with Löwdin's projections of the states", "program": "our DFT code", "known_error": "In our tests on 61 crystals, our DFT code and VASP agreed within 0.05 eV on a centre and 1 point on a share nine times in ten, but another choice of orbitals often changes a share by 10 to 60% of itself, and typically moves a centre by 0.1 eV, or by 0.3 for an early metal's d and 0.7 for a metal's p."}, "notes": ["Our DFT code projects the states on free atoms' orbitals, made orthogonal by Löwdin's method, and our own script averages over energy, so counts and shares are approximate.", "A shell's centre is the mean energy of the middle 80% of its filled states, over all its element's atoms, and its marks are the means around their 10% and 90% points. Its count includes its share of the bonds, so a formally empty shell has one too.", "Energies are from the valence-band top, and states are counted down to −12 eV, or −17 for Rb 4p, Ac 6d, Np 6d and Se 4p. A shell may have gaps between its marks, so its centre is a mean and needn't be a level. Weight in a distant band can pull a mark far out, and the centre too.", "In reality the 5f states of Np are much changed by spin–orbit coupling and by correlation, which are left out, so their figures are only a rough guide.", "The shares of the highest filled and the lowest empty state are means over any states that are degenerate with them. Those within 0.3 eV can differ, since a flatter band nearby can outweigh that state.", "The rest of the states lies in shells that aren't named, such as most elements' outer s, or in no orbital, as between the atoms. Most metals' empty p shells aren't projected on, so their neighbours' counts and shares take in part of that weight.", "The d shells of Ac and Np are wide enough to take in part of the neighbours' states, so their weight in the filled states can be too high.", "The f shell of Ac is empty in the free atom, so its count is mixed in from other states, and its weight in the filled states depends much on the projection.", "These states are calculated without spin–orbit coupling, which would split Rb 4p and Se 4p.", "The remaining notes are on the crystal's structure and ground state.", "A partly filled 5f shell has several states in r²SCAN, and a calculation can end in one that is up to 0.1 eV per atom above the lowest, with another gap and another ranking of the magnetic orders.", "The ground state's moments on neptunium are the spins alone, without the orbital moments that spin–orbit coupling brings. The real moments on neptunium, and their order, may be quite different, or they may vanish.", "r²SCAN puts the filled 5f levels of neptunium too high and the empty ones too low, so the real gap may be much wider than r²SCAN's.", "With spin–orbit coupling a gap in r²SCAN+rVV10 is usually too narrow, so it needn't be nearer the real one than the gap without.", "r²SCAN+rVV10 can choose the wrong magnetic order, or give one to a crystal that really has none."], "caution": "The crystal's structure or ground state is in some doubt; see the notes after the results.", "structure": {"cell": {"a": 8.984, "c": 23.934}, "sites": [["Rb", "9d", 0.5, 0, 0.5], ["Ac", "9e", 0.5, 0, 0], ["Np", "3a", 0, 0, 0], ["Se", "6c", 0, 0, 0.2627], ["Se", "18h", 0.154, 0.846, 0.0656]], "relaxed_in": "r²SCAN+rVV10", "starting_structure": "a calculated one from the Alexandria database"}, "values": {"filled_shells": {"Rb 4p": {"electrons_per_atom": 6.0, "centre_eV": -10.23, "lower_mark_eV": -10.6, "upper_mark_eV": -10.1}, "Ac 6d": {"electrons_per_atom": 1.7, "centre_eV": null, "lower_mark_eV": null, "upper_mark_eV": -0.9}, "Ac 5f": {"electrons_per_atom": 0.4, "centre_eV": -2.14, "lower_mark_eV": -11.0, "upper_mark_eV": -0.5}, "Np 6d": {"electrons_per_atom": 2.2, "centre_eV": null, "lower_mark_eV": null, "upper_mark_eV": -1.2}, "Np 5f": {"electrons_per_atom": 3.9, "centre_eV": -0.56, "lower_mark_eV": -1.3, "upper_mark_eV": -0.1}, "Se 4p": {"electrons_per_atom": 4.7, "centre_eV": -1.3, "lower_mark_eV": -2.3, "upper_mark_eV": -0.5}}, "shares_within_0.3_eV_of_the_valence_band_top_percent": {"Np 5f": 57, "Se 4p": 37, "Ac 6d": 2, "Ac 5f": 2, "the rest": 2}, "shares_within_0.3_eV_of_the_conduction_band_bottom_percent": {"Np 5f": 78, "Se 4p": 13, "Ac 6d": 4, "Ac 5f": 1, "the rest": 2}, "shares_of_the_highest_filled_state_percent": {"Np 5f": 50, "Se 4p": 45, "Ac 5f": 2, "Ac 6d": 1, "the rest": 2}, "shares_of_the_lowest_empty_state_percent": {"Np 5f": 82, "Ac 6d": 7, "Se 4p": 7, "Ac 5f": 1, "the rest": 3}}, "ground_state": {"method": "r²SCAN+rVV10", "program": "our DFT code", "energy_above_hull_meV_per_atom": 36, "magnetic_order": "antiferromagnetic"}, "notes_on_the_results": {"notes": ["Part of Ac 6d lies far down, among the s bands, which pull its lower mark down to −11.4 eV, and can pull its centre too, which comes out at −2.88 eV, so neither is given as a value.", "Part of Np 6d lies far down, among the s bands, which pull its lower mark down to −11.4 eV, and can pull its centre too, which comes out at −3.02 eV, so neither is given as a value.", "The highest energy at which Rb 4p holds most of the states is −9.93 eV, and the next band begins 7.15 eV above that.", "The remaining notes are on the crystal's structure and ground state.", "The ground state's band edges weren't searched for again with spin–orbit coupling, so its gap with that may be too wide."]}, "run_times": {"this_property": ["Our DFT code, r²SCAN+rVV10 single point with density of states (30 atoms, 3×3×3 k-mesh, 210-point k-mesh for the density of states, spin-polarised): 12 min on 16 vCPUs (Intel Xeon)."]}}